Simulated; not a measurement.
{"formula": "BaCu2F8", "space_group": "C2", "property": "orbital make-up of the electronic states", "method": {"name": "r²SCAN, with Löwdin's projections of the states", "program": "our DFT code", "known_error": "In our tests on 61 crystals, our DFT code and VASP agreed within 0.05 eV on a centre and 1 point on a share nine times in ten, but another choice of orbitals often changes a share by 10 to 60% of itself, and typically moves a centre by 0.1 eV, or by 0.3 for an early metal's d and 0.7 for a metal's p."}, "notes": ["Our DFT code projects the states on free atoms' orbitals, made orthogonal by Löwdin's method, and our own script averages over energy, so counts and shares are approximate.", "A shell's centre is the mean energy of the middle 80% of its filled states, over all its element's atoms, and its marks are the means around their 10% and 90% points. Its count includes its share of the bonds, so a formally empty shell has one too.", "What a shell has below the lowest energy that is counted, as in the 2s bands of N, O and F, is left out, so its count can be short.", "Energies are from the valence-band top, and states are counted down to −12 eV, or −17 for Ba 5p. A shell may have gaps between its marks, so its centre is a mean and needn't be a level. Weight in a distant band can pull a mark far out, and the centre too.", "The shares of the highest filled and the lowest empty state are means over any states that are degenerate with them. Those within 0.3 eV can differ, since a flatter band nearby can outweigh that state.", "The rest of the states lies in shells that aren't named, such as most elements' outer s, or in no orbital, as between the atoms. Most metals' empty p shells aren't projected on, so their neighbours' counts and shares take in part of that weight.", "The empty d shell of Ba is projected on for the shares, and not for the counts.", "The d shell of Ba is wide enough to take in part of the neighbours' states, so its weight in the filled states can be too high.", "These states are calculated without spin–orbit coupling, which would split Ba 5p.", "The remaining notes are on the crystal's structure and ground state.", "In our tests on oxides and fluorides of Cu or Ag that is beyond divalent, the gap in r²SCAN was typically 45 to 65% narrower than HSE06's, which may itself be too wide."], "caution": "The crystal's structure or ground state is in some doubt; see the notes after the results.", "structure": {"cell": {"a": 7.747, "b": 7.661, "c": 6.87, "beta": 123.14}, "sites": [["Ba", "2a", 0, 0, 0], ["Cu", "2b", 0, 0.2176, 0.5], ["Cu", "2b", 0, 0.7172, 0.5], ["F", "4c", -0.0641, 0.7206, 0.2113], ["F", "4c", 0.1285, 0.3803, 0.7123], ["F", "4c", 0.1275, 0.0548, 0.7117], ["F", "4c", 0.235, 0.2106, 0.3934]], "relaxed_in": "r²SCAN", "starting_structure": "a calculated one from the Open Quantum Materials Database"}, "values": {"filled_shells": {"Ba 5p": {"electrons_per_atom": 6.0, "centre_eV": -9.14, "lower_mark_eV": -9.2, "upper_mark_eV": -8.0}, "Cu 3d": {"electrons_per_atom": 8.8, "centre_eV": -2.24, "lower_mark_eV": -4.8, "upper_mark_eV": -0.3}, "F 2p": {"electrons_per_atom": 5.6, "centre_eV": -2.29, "lower_mark_eV": -4.6, "upper_mark_eV": -0.6}}, "shares_within_0.3_eV_of_the_valence_band_top_percent": {"Cu 3d": 54, "F 2p": 43, "the rest": 3}, "shares_within_0.3_eV_of_the_conduction_band_bottom_percent": {"F 2p": 49, "Cu 3d": 47, "Ba 5d": 1, "the rest": 3}, "shares_of_the_highest_filled_state_percent": {"Cu 3d": 59, "F 2p": 37, "the rest": 4}, "shares_of_the_lowest_empty_state_percent": {"Cu 3d": 48, "F 2p": 48, "Ba 5d": 1, "the rest": 3}}, "ground_state": {"method": "r²SCAN", "program": "our DFT code", "energy_above_hull_meV_per_atom": 77, "magnetic_order": "none"}, "notes_on_the_results": {"notes": ["The highest energy at which Ba 5p holds most of the states is −9.09 eV, and the next band begins 3.70 eV above that.", "The remaining notes are on the crystal's structure and ground state.", "The crystal's relaxation moved far from the starting structure.", "Another structure of this formula, one built by analogy with a form of BaAu₂F₈, in space group I-4, lies 14 meV per atom below the crystal."]}, "run_times": {"this_property": ["Our DFT code, r²SCAN single point with density of states, 2 runs (11 atoms, 5×5×5 k-mesh, 1,210-point k-mesh for the density of states): 61 to 62 s each on 16 vCPUs (Intel Xeon).", "Of these, the runs added for the analysis of the shells (methods run: r²SCAN) used 17 vCPU-minutes.", "Of these, the runs added for the analysis of the band edges (methods run: r²SCAN) used 16 vCPU-minutes.", "A calculation may also rest on runs that weren't added for it."]}}